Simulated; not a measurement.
{"formula": "Si3N4", "space_group": "Fd-3m", "property": "relaxed structure and ground state", "method": {"name": "r²SCAN-L", "program": "VASP 6.6.1", "in_general": "The crystal is relaxed with density functional theory in VASP, a plane-wave PAW code, using r²SCAN-L, a meta-GGA functional that takes the density's Laplacian in place of the orbitals' kinetic energy, with spin. DFT starts from a learned potential's guess (PET-MAD or PET-OMat) where that lies near the starting structure, and from the starting structure too where the guess goes far. A few collinear magnetic orders are tried wherever a moment survives, and the relaxation keeps the starting symmetry unless such an order lowers it. All this is at 0 K, for perfectly ordered crystals, without zero-point energy, spin–orbit coupling, a Hubbard U or long-range dispersion forces. VASP gives the energies, forces and stresses, and our own optimiser moves the atoms and the cell, with the stress corrected for the finite cutoff. With moments it converges badly in VASP at these settings. In our tests on 16 small magnets a tenth of its runs failed, and only four crystals had a result after four or more hours on 16 CPUs. Four elements that it doesn't take here converged in it to energies that seem too low by over 0.1 eV per atom, and a compound could do the same.", "caveats": ["In our tests this functional took one or more elements, which it isn't run on, to energies that seem too low by over 0.1 eV per atom. A compound could do the same."]}, "structure": {"origin_choice": 2, "cell": {"a": 7.739}, "sites": [["Si", "8a", 0.125, 0.125, 0.125], ["Si", "16d", 0.5, 0.5, 0.5], ["N", "32e", 0.2575, 0.2575, 0.2575]], "relaxed_in": "r²SCAN-L", "starting_structure": "a calculated one from the Open Quantum Materials Database", "before_relaxation": {"space_group": "Fd-3m", "origin_choice": 2, "cell": {"a": 7.747}, "sites": [["Si", "8a", 0.125, 0.125, 0.125], ["Si", "16d", 0.5, 0.5, 0.5], ["N", "32e", 0.2574, 0.2574, 0.2574]]}}, "values": {"volume_Å3_per_atom": 8.28, "density_g_per_cm3": 4.02, "formation_energy_eV_per_atom": -0.962, "band_gap_eV": 3.75, "least_direct_gap_eV": 3.79, "magnetic_order": "none"}, "notes_on_the_results": {"notes": ["Relaxed Si₃N₄: space group Fd-3m, 14 atoms in the primitive cell, 8.28 Å³ per atom, 4.02 g/cm³", "Neighbours: Si1 has 4 N at 1.78 Å [SiN₄ tetrahedron]. Si2 has 6 N at 1.88 Å [SiN₆ octahedron, angles 86 to 94°]. N has 4 Si (1 at 1.78 and 3 at 1.88 Å). The shortest Si–Si distance is 2.74 Å.", "Formation energy: −0.962 eV per atom, from Si (space group Fd-3m) and N₂ molecules.", "Magnetism: no moments survive from a start with parallel spins.", "Band gap (r²SCAN-L): 3.75 eV, indirect, from a point near k = (0.33, 0.33, 0) to Γ. The least direct gap is 3.79 eV, at Γ. Here k is in the reciprocal axes of the conventional cell."]}, "run_times": {"this_calculation": ["VASP, r²SCAN-L single point, 2 runs (14 atoms): 93 s (4×4×4 k-mesh, spin-polarised, light settings) and 1.7 min (6×6×6 k-mesh) on 4 vCPUs (AMD EPYC).", "The learned potential PET-OMat, finite-difference Hessian to precondition DFT's relaxation (14 atoms): 11 s on 4 vCPUs (AMD EPYC).", "VASP, r²SCAN-L relaxation (14 atoms, 4×4×4 k-mesh, 3 steps): 3.2 min on 4 vCPUs (AMD EPYC).", "VASP, r²SCAN-L single point with band energies (14 atoms, 5×5×5 k-mesh, bands at 44 k-points): 2.9 min on 4 vCPUs (Intel Xeon).", "Together these used 38 vCPU-minutes."]}}